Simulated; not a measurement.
{"formula": "TlSmSe2", "space_group": "R-3m", "property": "refractive index and optical absorption", "method": {"name": "r²SCAN+rVV10 by independent particles, moved to HSE06's gap, without excitons, local fields, phonons or spin–orbit coupling", "program": "our DFT code"}, "notes": ["If p, d or f levels of Tl form a band edge, spin–orbit coupling mixes them, which can brighten a weak or forbidden transition, though not one that parity forbids, and can shrink the spread between polarisations. The 4f electrons of Sm are held in the core, so every transition from or to them is missing, and the real crystal can absorb light below these onsets.", "The onsets share the error of HSE06's gap. In our tests on six semiconductors with 4f electrons in the core, HSE06's gap was narrower than the measured one, mostly an edge of absorption, by 0.35 eV on average and by up to 0.6.", "Coordinates of k are in the reciprocal axes of the conventional cell.", "The remaining notes are on the crystal's structure and ground state.", "Sm is calculated as trivalent, with its 4f electrons held in the core, so their moment and levels are left out. Its PAW file is pslibrary's, regenerated with an added f projector that was set by agreement with VASP.", "The gap in r²SCAN+rVV10 is typically 20 to 30% too narrow, by our tests.", "The ground state's values with spin–orbit coupling are our DFT code's without it, plus the changes that VASP finds in r²SCAN, since our DFT code can't add it with our PAW files that hold 4f electrons in the core."], "caution": "Some of these results are doubtful; see the notes after them.", "values": {"refractive_index_at_long_wavelengths": 2.76, "electronic_permittivity": 7.6, "refractive_index_at_589_nm": 3.04, "refractive_index_at_589_nm_by_polarisation": {"across c": 3.01, "along c": 3.1}, "birefringence_at_long_wavelengths": 0.061, "birefringence_at_589_nm": 0.082, "abbe_number": null, "onset_of_direct_absorption_at_1_per_μm_eV": 2.61, "onset_above_band_gap_eV": 0.95, "onset_of_direct_absorption_at_10_per_μm_eV": 3.38, "direct_absorption_at_589_nm_per_μm": 0, "efficiency_of_an_ideal_solar_cell_0.5_μm_thick_by_direct_absorption_percent": 6.0}, "structure": {"cell": {"a": 4.217, "c": 23.036}, "sites": [["Tl", "3a", 0, 0, 0], ["Sm", "3b", 0, 0, 0.5], ["Se", "6c", 0, 0, 0.2369]], "relaxed_in": "r²SCAN+rVV10", "starting_structure": "a calculated one from the Materials Project"}, "ground_state": {"method": "r²SCAN+rVV10", "program": "our DFT code", "energy_above_hull_meV_per_atom": 0, "magnetic_order_without_4f_moments": "none"}, "notes_on_the_results": {"notes": ["Every transition is moved up by 0.22 eV, which makes the least direct gap 2.48 eV, as in HSE06. The band gap in HSE06 is 1.66 eV, and without phonons nothing is absorbed between the two.", "The transition across r²SCAN+rVV10's least direct gap, at the zone-boundary point k = (0, 0, 1.5), is weak: its Kane energy 2|p|²/m is 0.76 eV, as a mean over polarisations (0.03 across c and 2.2 along c). That is summed over the 3 transitions within about 0.03 eV of the lowest. The first transition at that point whose mean Kane energy is 1 eV or more lies 0.92 eV higher.", "Some polarisation reaches 1 per μm at 2.58 eV, and at 2.69 eV all of them do, a spread of 0.11 eV. By axis, it is first reached at 2.69 eV across c and 2.58 eV along c.", "Up to 9 eV, the mean ε₂, smoothed, has peaks of 14 at 3.7 eV, 15 at 4.8 eV and 3.4 at 8.1 eV.", "The mean index rises by 0.3083 from 656 to 486 nm, for an Abbe number of 6.6, which doesn't count, since the crystal absorbs at or near those wavelengths.", "Sunlight (AM1.5G) offers 23.7 mA/cm² above the band gap of 1.66 eV, of which a film 500 nm thick on a mirror, with no reflection at its front, absorbs 4.9 by direct transitions. With only the radiative loss of a perfect absorber with that gap, a film's efficiency would be 6.0%. With so indirect a gap a real film also absorbs with a phonon's help, as silicon does, and could be far more efficient.", "Spin–orbit coupling, which is left out, narrows the least direct gap by an estimated 0.17 eV, and may move the onsets by as much."], "on_the_method": {"known_error": "We have no test with 4f electrons held in the core, and in our tests on 54 other crystals with direct gaps over 1.2 eV, it missed the refractive index measured below the gap by 3% on average."}}, "run_times": {"this_property": ["Our DFT code, HSE06 single point with band energies (4 atoms, 196 k-points, bands at 3 k-points): 67 s on 16 vCPUs (AMD EPYC).", "Our DFT code, r²SCAN+rVV10 single point with independent-particle optics, 2 runs (4 atoms, 196 k-points): 12 s (1 k-point for the optics, 14 empty bands) and 3.5 min (27 empty bands) on 4 vCPUs (AMD EPYC).", "Together these used 33 vCPU-minutes."]}}